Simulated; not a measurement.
{"formula": "Tl2CuPa2S6", "space_group": "C2/m", "property": "relaxed structure and formation energy", "method": {"name": "r²SCAN+rVV10", "program": "dft", "known_error": "On compounds of Pa to Cm in our tests, with or without rVV10, it missed over 50 measured formation enthalpies by 0.07 to 0.08 eV per atom and 147 volumes by 2.2% on average. Its competing phases and elements may have used any of our builds. Put on one zero, their energies agreed within 0.13 meV per atom in nine of ten, but about one magnetic run in fifty ended in another state."}, "notes": ["The values with spin–orbit coupling rest on a further run, with no atom moved and the spins started along c. All the others leave it out. With Pa to Cm we haven't tested the coupling's effect on the formation energy against measurement, and it can differ much between functionals and between programs.", "The hull is built from a list of measured and predicted phases of these elements, in the same method. Most of those were relaxed by a learned potential and then loosely by DFT, which in a few left the potential's cell as it was.", "In our tests the cohesive energies of 22 transition metals missed by 0.4 eV per atom on average, and a compound carries its elements' errors in proportion.", "In our tests the cohesive energies of Th to Cm missed by up to 1 eV per atom.", "Without spin–orbit coupling, which lowers free atoms of Tl, Pb, Bi and Po, the cohesive energy is too high.", "A label such as S1 counts that element's sites, in the structure's order.", "The formation energy is relative to hcp Tl, fcc Cu, tetragonal Pa and orthorhombic S₈.", "Our list of phases has no other structure of this formula, so none was compared.", "Few compounds of Pa have been made, so a missing competing phase is likelier than usual.", "A partly filled 5f shell has several states in r²SCAN, and a calculation can end in one that is up to 0.1 eV per atom above the lowest, with another gap and another ranking of the magnetic orders.", "The moments on protactinium are the spins alone, without the orbital moment, which opposes the spin and is usually as large or larger. The real moments on protactinium, and their order, may be quite different, or they may vanish.", "Protactinium has no stable isotope, so this crystal is radioactive.", "Its two gaps alone don't show whether spin–orbit coupling has inverted the bands.", "With spin–orbit coupling a gap in r²SCAN+rVV10 is usually too narrow, unless the bands are inverted, so it needn't be nearer the real one than the gap without.", "r²SCAN+rVV10 can choose the wrong magnetic order, or give one to a crystal that really has none."], "caution": "Some of these results are doubtful; see the notes after them.", "values": {"formation_energy_eV_per_atom": -1.195, "energy_above_hull_meV_per_atom": 88, "cohesive_energy_eV_per_atom": 4.92, "band_gap_eV": 0.34, "gap_is_direct": false, "least_direct_gap_eV": 0.38, "density_g_per_cm3": 6.11, "volume_Å3_per_atom": 27.86, "magnetic_order": "ferromagnetic", "kind_of_order_is_decided_in_this_method": false, "net_moment_μB_per_formula_unit": 1.0, "formation_energy_with_spin_orbit_eV_per_atom": -1.177, "band_gap_with_spin_orbit_eV": 0.22, "dimensions_of_bonding": 3, "is_polar": false, "nearest_neighbours_Å": {"Cu–S": 2.22, "Pa–S": 2.64, "Tl–S": 3.1}, "neighbours": {"Tl": "6 S (4 at 3.10 and 2 at 3.28 Å) and 1 Tl at 3.64 Å", "Cu": "6 S (2 at 2.22 and 4 at 3.19 Å, the nearest two 180° apart)", "Pa": "6 S (2 at 2.64, 2 at 2.68 and 2 at 2.74 Å) [PaS₆ octahedron, angles 82 to 105°]", "S1": "1 Cu at 2.22 Å, 2 Pa at 2.74 Å and 2 Tl at 3.28 Å", "S2": "2 Pa at 2.64 and 2.68 Å (95° apart), 2 Tl at 3.10 Å and 1 Cu at 3.19 Å"}, "shortest_distances_of_other_pairs_Å": {"Cu–Pa": 3.88, "Pa–Pa": 3.93}, "lowest_mixture_of_other_formulas": [{"formula": "Tl4PaS4", "space_group": "C2/m", "share_of_atoms": 0.378, "formation_energy_eV_per_atom": -0.97, "structure_is_by_analogy": true}, {"formula": "CuPaS3", "space_group": "Cmcm", "share_of_atoms": 0.35, "formation_energy_eV_per_atom": -1.363, "structure_is_by_analogy": true}, {"formula": "Cu3Pa6S14", "space_group": "P3", "share_of_atoms": 0.161, "formation_energy_eV_per_atom": -1.615, "structure_is_from": "Alexandria"}, {"formula": "TlPa2S5", "space_group": "I4/mcm", "share_of_atoms": 0.112, "formation_energy_eV_per_atom": -1.616, "structure_is_by_analogy": true}], "energy_above_that_mixture_meV_per_atom": 88}, "structure": {"cell": {"a": 6.562, "b": 12.59, "c": 7.664, "beta": 104.52}, "sites": [["Tl", "4g", 0, 0.1445, 0], ["Cu", "2c", 0, 0, 0.5], ["Pa", "4h", 0, 0.3357, 0.5], ["S", "4i", 0.2451, 0, 0.3458], ["S", "8j", 0.2505, 0.1962, 0.7172]], "relaxed_in": "r²SCAN+rVV10", "before_relaxation": {"source": "a calculated one from the Alexandria database", "space_group": "C2/m", "cell": {"a": 6.627, "b": 12.894, "c": 7.713, "beta": 103.21}, "sites": [["Tl", "4g", 0, 0.1443, 0], ["Cu", "2c", 0, 0, 0.5], ["Pa", "4h", 0, 0.3379, 0.5], ["S", "4i", 0.2489, 0, 0.3501], ["S", "8j", 0.2495, 0.203, 0.7134]]}}, "notes_on_the_results": {"notes": ["DFT reaches this structure both by itself and after a learned potential has taken the relaxation's first steps. No distortion of lower symmetry was looked for, except any that an order of spins or orbitals brings, so the crystal may be unstable against one.", "Through its 6 S, Tl shares edges with 3 Tl, 2 Cu and 4 Pa, and corners with 2 Cu and 4 Pa. Through its 6 S, Cu shares edges with 4 Tl and 6 Pa, and corners with 4 Tl. Through its 6 S, Pa shares edges with 4 Tl, 3 Cu and 3 Pa, and corners with 4 Tl.", "The magnetic order is undecided, since an order that lay near or below parallel spins in rougher runs has no final run on this structure.", "A distortion to a lower symmetry strains the crystal by up to 0.8% and shifts atoms by up to 0.05 Å, which is averaged out in the structure that is given.", "The band gap is indirect, from the zone-boundary point k = (0.5, 0.5, −0.5) to the zone-boundary point k = (0, 0, 0.5). Both edges of the gap belong to the majority spin. The least direct gap within one spin lies at the zone-boundary point k = (0.5, 0.5, −0.5). r²SCAN puts the filled 5f levels of protactinium too high and the empty ones too low, so the real gap may be much wider than r²SCAN's. Here k is in the reciprocal axes of the conventional cell."]}, "run_times": {"relaxation_and_ground_state": ["The learned potential PET-MAD, first guess at the structure, which DFT may not use (11 atoms): 15 s on 4 vCPUs (AMD EPYC).", "r²SCAN+rVV10 single point, 3 runs (11 atoms): from 25 s (108 k-points, light settings) to 32 s (30 k-points, spin-polarised) on 4 vCPUs (Intel Xeon), summing to 88 s.", "r²SCAN+rVV10 single point, 15 runs (spin-polarised): from 11 s (11 atoms, 144 k-points, light settings) to 48 s (22 atoms, 72 k-points, light settings) on 16 vCPUs (Intel Xeon), summing to 6.6 min.", "r²SCAN+rVV10 relaxation, 8 runs (spin-polarised): from 21 s (11 atoms, 30 k-points, 5 steps) to 2.2 min (22 atoms, 36 k-points, 8 steps) on 16 vCPUs (Intel Xeon), summing to 8.2 min.", "r²SCAN+rVV10 single point, 3 runs (spin-polarised, light settings): from 45 s (22 atoms, 54 k-points) to 3.1 min (22 atoms, 72 k-points) on 16 vCPUs (Intel Xeon), summing to 5.3 min.", "r²SCAN+rVV10 single point with band energies, 4 runs (11 atoms, spin-polarised): from 27 s (144 k-points, bands at 15 k-points) to 1.9 min (144 k-points, bands at 198 k-points) on 16 vCPUs (Intel Xeon), summing to 4.8 min.", "r²SCAN+rVV10+SOC single point with band energies, 2 runs (11 atoms, 48 k-points): 37 s (bands at 19 k-points) and 38 s (with a search for the band edges over many further k-points) on 16 vCPUs (Intel Xeon).", "Together these used 7.1 vCPU-hours."]}}